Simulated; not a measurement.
{"formula": "Ba2SiO4", "space_group": "Pnma", "property": "band gap's change with temperature", "method": {"name": "the non-adiabatic theory of Allen, Heine and Cardona, with r²SCAN's electrons and harmonic phonons from displaced atoms in a supercell, and a learned potential's thermal expansion", "program": "VASP 6.6.1, with our DFT code for the Born charges, the electronic permittivity and the expansion's effect on the gap; UPET 0.3.1 for the learned potentials; phonopy 4.13.0 to test the phonons; and our own scripts for the force constants, the longest polar waves, Fröhlich's estimate and the expansion", "known_error": "In our tests on tetrahedral group IV, III–V and II–VI semiconductors, 12 slopes near 300 K were typically 12% off measurement, mostly too gentle, and 15 zero-point shifts 40% off (most against the values in Miglio et al., arXiv:2011.12765), mostly too large in size, but other crystals may err far more: in LiH the method missed nearly all of the gap's measured fall from 0 to 300 K."}, "notes": ["Each shift, and each change of the cell, is from the static crystal, whose atoms are at rest. A band edge's shift is positive upward in energy. The edges' wave vectors are the ground state's, and a real or warm crystal may order its valleys otherwise. Excitons, spin–orbit coupling and the phonons' anharmonicity are left out.", "The thermal expansion is by the quasi-harmonic approximation to first order, in the learned potential PET-OMAD, on a structure that the potential relaxed and DFT didn't. Its strains are put on the cell that is given, and DFT gives their effect on the gap.", "Such potentials' expansions are typically 10 to 20% off measurement, and sometimes far more, and they often err on which axis expands more.", "The phonons were calculated in one supercell, of 56 atoms and with one wave vector for its electrons, and interpolated to a mesh of 10×14×8, with a correction for longer polar waves.", "A broadening of the levels by 20 meV leaves the polar phonons' part of the slope unsure by about 20%, and usually too steep.", "Fröhlich's binding, αħω, is what the field of the polar phonons alone would give a carrier at its band edge, and is only for comparison. Its mass is the square of the mean of √m over directions and over the edge's bands, a polar phonon's energy from the edge.", "The gap at 300 K is the ground state's gap plus the shift, so it has that gap's error.", "The remaining notes are on the crystal's structure and ground state.", "The gap in r²SCAN is typically 20 to 30% too narrow, by our tests."], "caution": "Some of these results are doubtful; see the notes after them.", "structure": {"cell": {"a": 7.521, "b": 5.802, "c": 10.257}, "sites": [["Ba", "4c", 0.0086, 0.25, 0.1943], ["Ba", "4c", 0.3389, 0.25, 0.9155], ["Si", "4c", 0.272, 0.25, 0.5794], ["O", "4c", 0.1941, 0.25, 0.4291], ["O", "4c", 0.4885, 0.25, 0.584], ["O", "8d", 0.1929, 0.0189, 0.6498]], "relaxed_in": "r²SCAN", "starting_structure": "a calculated one from the Materials Project"}, "values": {"slope_at_300_K_meV_per_K": -1.19, "zero_point_shift_meV": -534, "shift_at_300_K_meV": -757, "change_from_0_to_300_K_meV": -223, "band_gap_at_300_K_in_r²SCAN_eV": 4.64, "by_vibrations_at_a_fixed_lattice": {"slope_at_300_K_meV_per_K": -1.1, "zero_point_shift_meV": -517, "shift_at_300_K_meV": -720}, "by_thermal_expansion": {"slope_at_300_K_meV_per_K": -0.09, "zero_point_shift_meV": -17, "shift_at_300_K_meV": -37}, "valence_edge_at_a_fixed_lattice": {"at": "Γ", "slope_at_300_K_meV_per_K": 0.71, "zero_point_shift_meV": 343, "shift_at_300_K_meV": 477}, "conduction_edge_at_a_fixed_lattice": {"at": "Γ", "slope_at_300_K_meV_per_K": -0.39, "zero_point_shift_meV": -174, "shift_at_300_K_meV": -243}, "frohlich_coupling": {"hole": 9.6, "electron": 3.7}, "frohlich_binding_meV": {"hole": 420, "electron": 162}, "frohlich_mass_m_e": {"hole": 4.8, "electron": 0.72}, "mean_electronic_permittivity": 3.3, "mean_static_permittivity": 15.9, "mean_polar_phonon_meV": 44, "mean_phonon_meV": 43, "rms_displacement_along_one_axis_pm": {"O": {"0 K": 6.5, "300 K": 11.4}, "Si": {"0 K": 4.2, "300 K": 7.4}, "Ba": {"0 K": 3.8, "300 K": 9.3}}, "volume_change_in_a_learned_potential_percent": {"0 K": 0.72, "300 K": 1.84}, "axes_change_at_300_K_in_a_learned_potential_percent": {"a": 0.5, "b": 1.09, "c": 0.25}}, "ground_state": {"method": "r²SCAN", "program": "our DFT code", "energy_above_hull_meV_per_atom": 0, "band_gap_eV": 5.4, "magnetic_order": "none"}, "notes_on_the_results": {"notes": ["A second learned potential, PET-MAD, gives its own expansion, likewise of a structure that it relaxed, which moves the gap by −18 meV at 0 K and −38 meV at 300 K, with a slope of −0.093 meV/K.", "Halving that mesh moves the shifts at 0 and 300 K by 26 and 7 meV, and the slope by 0.09 meV/K.", "A hole couples so strongly that it may well trap itself, which this theory leaves out.", "In VASP's runs for the vibrations, the gap between the wave vectors of the ground state's edges is 5.41 eV before any shift."]}, "run_times": {"this_property": ["Our DFT code, r²SCAN single point (28 atoms, 24 k-points): 45 s on 4 vCPUs (AMD EPYC 7571).", "Our DFT code, r²SCAN single point, 7 runs (28 atoms, 90 k-points): 10 to 12 s each on 16 vCPUs (AMD EPYC), summing to 76 s.", "Our DFT code, r²SCAN DFPT permittivity and Born charges with their ground state (28 atoms, 24 k-points, further k-points of its own for the field's response): 16 s on 16 vCPUs (AMD EPYC).", "The learned potential PET-OMAD, relaxation, and quasi-harmonic phonons in supercells (28-atom unit cell): 9.0 min on 4 vCPUs (AMD EPYC).", "Our DFT code, r²SCAN single point with band energies, 7 runs (28 atoms, 24 k-points, bands at 52 k-points): 13 to 18 s each on 16 vCPUs (AMD EPYC), summing to 1.9 min.", "Our DFT code, r²SCAN single point with band energies, 2 runs (28 atoms, 24 k-points, bands at 10 k-points): 21 to 23 s each on 4 vCPUs (AMD EPYC).", "The learned potential PET-MAD, relaxation, and quasi-harmonic phonons in supercells (28-atom unit cell): 13 min on 4 vCPUs (AMD EPYC)."]}}